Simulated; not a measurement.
{"formula": "LaAlSi", "space_group": "P-6m2", "property": "Bader charges", "method": {"name": "r²SCAN, with Bader's analysis of the density", "program": "our DFT code", "known_error": "In our tests on over 100 crystals, our DFT code's and VASP's mean charges of an element differed by 0.01 e in the median, and by about 0.3 e at most, in perchlorates, where our DFT code's match a calculation with all the electrons."}, "notes": ["A Bader charge is not an oxidation state: in a salt it's usually smaller, and in an alloy it also counts how the atoms share the space.", "Our own script averages the atoms' charges, and gives any maximum of the density on a bond between two like atoms of a non-metal or metalloid to those atoms.", "Electrons between the atoms, as in an electride, count as an atom's unless the density has a maximum there."], "caution": "The crystal's structure or ground state is in some doubt; see the notes after the results.", "structure": {"cell": {"a": 4.243, "c": 4.45}, "sites": [["La", "1a", 0, 0, 0], ["Al", "1d", "1/3", "2/3", 0.5], ["Si", "1f", "2/3", "1/3", 0.5]], "relaxed_in": "r²SCAN", "starting_structure": "a calculated one from the Alexandria database"}, "values": {"mean_charges_e": {"La": 1.34, "Al": 1.05, "Si": -2.39}, "mean_basin_volumes_Å3": {"La": 23.9, "Al": 13.4, "Si": 32.1}}, "ground_state": {"method": "r²SCAN", "program": "our DFT code", "energy_above_hull_meV_per_atom": 13, "magnetic_order": "none"}, "notes_on_the_results": {"notes": ["The remaining notes are on the crystal's structure and ground state.", "The crystal lies 13 meV per atom above another structure of this formula, one from the Materials Project in space group I4_1md."]}, "run_times": {"this_property": ["Our DFT code, r²SCAN single point with Bader charges (3 atoms, 3,840 k-points): 12 s on 4 vCPUs (AMD EPYC)."]}}